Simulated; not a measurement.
{"formula": "Ti6C3O2", "space_group": "C2/m", "property": "orbital make-up of the electronic states", "method": {"name": "r²SCAN, with Löwdin's projections of the states", "program": "our DFT code", "known_error": "In our tests on 61 crystals, our DFT code and VASP agreed within 0.05 eV on a centre and 1 point on a share nine times in ten, but another choice of orbitals often changes a share by 10 to 60% of itself, and typically moves a centre by 0.1 eV, or by 0.3 for an early metal's d and 0.7 for a metal's p."}, "notes": ["Our DFT code projects the states on free atoms' orbitals, made orthogonal by Löwdin's method, and our own script averages over energy, so counts and shares are approximate.", "A shell's centre is the mean energy of the middle 80% of its filled states, over all its element's atoms, and its marks are the means around their 10% and 90% points. Its count includes its share of the bonds, so a formally empty shell has one too.", "What a shell has below the lowest energy that is counted, as in the 2s bands of N, O and F, is left out, so its count can be short.", "Energies are from the Fermi level, and states are counted down to −12 eV. A shell may have gaps between its marks, so its centre is a mean and needn't be a level. Weight in a distant band can pull a mark far out, and the centre too.", "Densities of states are of both spins, and are converged to about 5%, except beside narrow peaks and in dips. Those at the Fermi level are averaged over about 0.1 eV, so beside a steep edge they take in its tail.", "The rest of the states lies in shells that aren't named, such as most elements' outer s, or in no orbital, as between the atoms. Most metals' empty p shells aren't projected on, so their neighbours' counts and shares take in part of that weight."], "values": {"filled_shells": {"Ti 3d": {"electrons_per_atom": 2.7, "centre_eV": -3.2, "lower_mark_eV": -8.2, "upper_mark_eV": -0.5}, "C 2p": {"electrons_per_atom": 3.4, "centre_eV": -4.02, "lower_mark_eV": -5.4, "upper_mark_eV": -3.0}, "O 2p": {"electrons_per_atom": 5.0, "centre_eV": -7.28, "lower_mark_eV": -7.9, "upper_mark_eV": -5.5}}, "states_at_the_fermi_level_per_eV_per_atom": 0.31, "mean_states_per_eV_per_atom_in_ranges_from_the_fermi_level": {"−1.5 to 0 eV": 0.31, "−0.3 to 0 eV": 0.27, "0 to 0.3 eV": 0.41, "0 to 1.5 eV": 0.58}, "shares_at_the_fermi_level_percent": {"Ti 3d": 90, "C 2p": 4, "O 2p": 3, "the rest": 3}, "states_at_the_fermi_level_per_eV_per_atom_of_its_element": {"Ti 3d": 0.5, "C 2p": 0.044, "O 2p": 0.05}}, "structure": {"cell": {"a": 5.267, "b": 9.107, "c": 5.247, "beta": 109.56}, "sites": [["Ti", "4i", 0.2456, 0, 0.7706], ["Ti", "8j", 0.2406, 0.1725, 0.238], ["C", "2a", 0, 0, 0], ["C", "4g", 0, 0.334, 0], ["O", "4h", 0, 0.1661, 0.5]], "relaxed_in": "r²SCAN", "starting_structure": "a calculated one from the Alexandria database"}, "ground_state": {"method": "r²SCAN", "program": "our DFT code", "energy_above_hull_meV_per_atom": 0, "magnetic_order": "none"}, "notes_on_the_results": {"notes": ["Within 1.5 eV of the Fermi level the density of states, per eV and atom and averaged over about 0.1 eV, is highest (0.88) at the upper end of that range. Within 1.5 eV of the Fermi level it is lowest (0.25) at −1.40 eV."]}, "run_times": {"this_property": ["Our DFT code, r²SCAN single point with density of states (11 atoms, 448 k-points, 2,925-point k-mesh for the density of states): 32 s on 16 vCPUs (AMD EPYC)."]}}